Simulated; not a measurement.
{"formula": "ZnSiSb2", "space_group": "I-42d", "property": "point defect", "of": {"defect": "O on Sb's site"}, "method": {"name": "HSE06 supercell at one k-point, with the atoms held where r²SCAN+rVV10 left them after a search in PBEsol, and corrected for its size", "program": "VASP 6.6.1, with our DFT code for the band gap and the permittivities, and pydefect 0.10.1 for the correction"}, "notes": ["Charges from +1 to −3 were calculated, in a supercell of 48 atoms whose images lie 11.2 Å apart. There, at one mean-value k-point, away from Γ, VASP relaxed 20 defect structures with PBEsol, and then, with r²SCAN+rVV10, the best at each charge that the defect held. A relaxation stops, often at its first step in the second functional, once it is predicted to gain under 4 meV more in the first or 8 meV in the second, and that gain is counted. One that runs out of steps may have up to 50 meV left. The size correction (after Kumagai and Oba) uses a static permittivity of 14.8 to 15.1 by axis.", "Only the nearest neighbours are listed, so longer bonds may be left out.", "The remaining notes are on the crystal's structure and ground state.", "Without spin–orbit coupling, a narrow gap in r²SCAN+rVV10 of a compound of Sb, Te, Hg or Tl can be too wide as well as too narrow.", "With spin–orbit coupling a gap in r²SCAN+rVV10 is usually too narrow, so it needn't be nearer the real one than the gap without."], "caution": "Some of these results are doubtful; see the notes after them.", "structure": {"cell": {"a": 6.038, "c": 11.898}, "sites": [["Zn", "4a", 0, 0, 0], ["Si", "4b", 0, 0, 0.5], ["Sb", "8d", 0.2541, 0.25, 0.125]], "relaxed_in": "r²SCAN+rVV10", "starting_structure": "a calculated one from the Alexandria database"}, "values": {"host_band_gap_eV": 1.18, "stable_charges": [1, -1, -3], "transition_levels": [{"charges": "+1/-1", "above_valence_band_eV": 0.6, "below_conduction_band_eV": 0.58}, {"charges": "-1/-3", "above_valence_band_eV": 1.06, "below_conduction_band_eV": 0.11}]}, "ground_state": {"method": "r²SCAN+rVV10", "program": "our DFT code", "energy_above_hull_meV_per_atom": 40, "magnetic_order": "none"}, "notes_on_the_results": {"notes": ["VASP then ran HSE06 on five of the defect's structures and on the perfect cell, with the atoms held. Those are the states that were stable in r²SCAN or might become so, and the hybrid hasn't tested any other charge. The valence-band top is the perfect cell's highest level, moved by r²SCAN's step from its k-point to the true top, and the gap of 1.2 eV is HSE06's by our DFT code. These values leave out spin–orbit coupling, which narrows the ground state's gap by 0.19 eV.", "As the Fermi level rises through the gap, the defect's charge goes from +1 to −1, then −3. (+1/−1) lies 0.60 eV above the valence-band top and 0.58 eV below the conduction-band bottom. It takes more than one electron at once (negative U), and there the charge 0 lies 0.21 eV higher. (−1/−3) lies 1.06 eV above the valence-band top and 0.11 eV below the conduction-band bottom. It takes more than one electron at once (negative U), and there the charge −2 lies 0.10 eV higher.", "Counting from the valence-band top, the study from r²SCAN+rVV10's energies, in the same gap, has (+1/−1) at 0.38 eV; (−1/−3) at 0.87 eV.", "At a charge of +1, it has 2 Si at 1.70 Å, where Sb had 2 Si at 2.59 Å and 2 Zn at 2.62 Å (of which 2 Zn are now 3.75 to 3.83 Å away), and lies 1.1 Å off the site. At a charge of −1, it has 1 Si at 1.67 Å and 2 Zn at 2.10 Å, where Sb had 2 Si at 2.59 Å and 2 Zn at 2.62 Å (of which 1 Si is now 3.14 Å away), and lies 0.9 Å off the site. At a charge of −3, it has 1 Si at 1.62 Å and 1 Zn at 1.94 Å, where Sb had 2 Si at 2.59 Å and 2 Zn at 2.62 Å (of which 1 Zn is now 3.52 Å away and 1 Si is now 3.09 Å away), and lies 1.2 Å off the site, and one Si atom has moved 2.4 Å towards the defect's site.", "At a charge of −3, HSE06 leaves a force of 0.9 eV/Å, net of any in the perfect cell, on an atom, so that state might gain up to some tenths of an eV by relaxing.", "That near the conduction-band bottom, and at so high a charge, (−1/−3) may not lie in the gap at all, given the error of the correction for the cell's size."], "on_the_method": {"known_error": "Twenty donors' levels were 0.13 eV from measured ones on average, but the eight deeper than 0.1 eV were 0.3 off and the worst 1.2."}}, "run_times": {"this_property": ["Our DFT code, r²SCAN single point, 2 runs (8 atoms): 7 s (75 k-points) and 12 s (200 k-points) on 4 vCPUs (AMD EPYC).", "Our DFT code, r²SCAN single point with band energies, 2 runs (8 atoms, 5×5×5 k-mesh): 12 s (bands at 24 k-points) and 17 s (bands at 70 k-points) on 4 vCPUs (AMD EPYC).", "Our DFT code, HSE06 single point with band energies (8 atoms, 75 k-points, bands at 5 k-points): 73 s on 16 vCPUs (Intel Xeon).", "Our DFT code, r²SCAN single point with band energies (8 atoms, 5×5×5 k-mesh, bands at 4 k-points): 13 s on 4 vCPUs (Intel Xeon).", "Our DFT code, r²SCAN DFPT Γ-point phonons, permittivity and Born charges with their ground state (8 atoms, 5×5×5 k-mesh, 9×9×9 k-mesh for the density and further k-points of its own for the field's response): 2.8 min on 16 vCPUs (Intel Xeon).", "pydefect, finite-size charge corrections, 25 runs: 2 to 3 s each on 4 vCPUs, summing to 65 s.", "Its runs, timed or not, include those on the perfect crystal, and the semilocal search for the defect's structures."]}}